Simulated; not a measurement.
{"formula": "Hf4SnC2Bi", "space_group": "P-6m2", "property": "optical response and colour of a metal", "method": {"name": "r²SCAN", "program": "dft", "known_error": "In our tests on 21 metals, its reflectance near 633 nm missed the measured one by 4 percentage points in the median, but by 19 to 28 in copper, TiN and AuAl₂, and in an earlier test by 38 in VN."}, "notes": ["The spectrum is that of independent particles, without local fields or spin–orbit coupling. The free electrons' damping isn't calculated, but taken as 0.1 eV. The transitions between bands are smeared by 0.1 eV, and their lifetimes, which would smooth peaks and dips, are left out.", "A reflectance is a flat surface's at normal incidence, and the colour is that of its mirror reflection in daylight. They and ε are means over polarisations. The film is free-standing and has that mean ε, and the sunlight is AM1.5G. The sphere is far smaller than the wavelength, and a value for a range is a mean over photon energy.", "The lowest plasmon is taken as the first energy at which ε₁ rises through zero with an ε₂ under 2, or under 5 if that zero is sharp. The strongest peak of energy loss can lie far higher. Over 8 eV ε₁ often grazes zero, so the plasmon can be many eV wide, and another zero could have counted. Its energy hasn't been tested against measurement."], "structure": {"cell": {"a": 3.385, "c": 14.308}, "sites": [["Hf", "2g", 0, 0, 0.3326], ["Hf", "2h", "1/3", "2/3", 0.1657], ["Sn", "1a", 0, 0, 0], ["C", "2i", "2/3", "1/3", 0.2499], ["Bi", "1d", "1/3", "2/3", 0.5]], "relaxed_in": "r²SCAN", "starting_structure": "a calculated one from the Open Quantum Materials Database"}, "values": {"unscreened_plasma_energy_of_free_electrons_eV": 5.44, "least_unscreened_plasma_energy_over_polarisations_eV": 2.53, "polarisation_of_plasmon_and_onset": "across c", "lowest_plasmon_eV": 18.47, "interband_onset_eV": null, "reflectance_percent": {"450 nm": 48, "550 nm": 48, "633 nm": 52, "650 nm": 53}, "permittivity_at_633_nm": {"ε1": -1.3, "ε2": 14}, "interband_ε2": {"0.5 eV": 40, "0.75 eV": 37, "1 eV": 32, "1.25 eV": 24, "1.5 eV": 16, "2 eV": 14, "3 eV": 12, "5 eV": 12}, "plasmonic_quality_−ε1/ε2_at_633_nm": 0.09, "colour_CIELAB": {"L*": 76, "a*": 1, "b*": 1, "C*": 1}, "sunlight_absorbed_by_an_opaque_piece_percent": 41, "daylight_through_a_10_nm_film_percent": 31, "width_of_hyperbolic_range_eV": 0.0, "absorption_of_a_small_sphere_in_water_um2_per_um3": {"400 to 700 nm": 17, "700 to 1350 nm": 5.9}, "mean_interband_ε2_from_800_to_2500_nm": 29}, "ground_state": {"method": "r²SCAN", "program": "dft", "energy_above_hull_meV_per_atom": 38, "magnetic_order": "none"}, "notes_on_the_results": {"notes": ["The free electrons' plasma energy is 5.44 eV (6.4 across c and 2.5 along c). The plasmon is given for light polarised across c, where the crystal conducts best. That polarisation's ε₁ first rises through zero at 3.48 eV, but with an ε₂ of 10 that is too damped to count as a plasmon. The lowest zero that is sharp, or has little loss, is the plasmon at 18.47 eV.", "For light polarised across c, the ε₂ of the transitions between bands is already over 1 at 0.3 eV, the lowest energy that is looked at, so no onset is given. A clear window, in which it stays under 1 just above the plasmon, is looked for only where the plasmon lies under 5 eV.", "At 633 nm, by axis, ε is −5.4 + 15i across c and 6.9 + 13i along c. Depending on the polarisation, it reflects 57% across c and 41% along c, a contrast of 16 points.", "The absorption of a small sphere of it in water has no strong, clear peak between 0.5 and 5 eV, but rises to 48 μm² per μm³ by 5 eV. The sphere's plasmon needs ε₁ near −3.5 and a small ε₂.", "From 1.41 eV to 3.47 eV, ε₁ is negative for one polarisation and positive for another, and that is the widest of several such stretches. But to count as hyperbolic it has to be larger in size than ε₂ in both, and no such range is 0.05 eV wide. Within that stretch it comes nearest at 1.68 eV, where ε is −8.7 + 17i across c and 6.5 + 13i along c."]}, "run_times": {"this_property": ["r²SCAN single point with independent-particle optics (8 atoms, 507 k-points, 136 bands, k·p interpolation between the k-points): 1.7 min on 4 vCPUs (AMD EPYC)."]}}